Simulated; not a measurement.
{"formula": "Mg2CdO3", "space_group": "P-3m1", "property": "point defect", "of": {"defect": "In on Cd's site"}, "method": {"name": "HSE06 supercell at one k-point, with the atoms held where r²SCAN left them after a search in PBEsol, and corrected for its size", "program": "VASP 6.6.1, with our DFT code for the band gap and the permittivities, and pydefect 0.10.1 for the correction"}, "notes": ["Charges from +1 to −1 were calculated, in a supercell of 72 atoms whose images lie 9.9 Å apart. There, at one mean-value k-point, away from Γ, VASP relaxed ten defect structures with PBEsol, and then, with r²SCAN, the best at each charge that the defect held. A relaxation stops, often at its first step in the second functional, once it is predicted to gain under 4 meV more in the first or 8 meV in the second, and that gain is counted. One that runs out of steps may have up to 50 meV left. The size correction (after Kumagai and Oba) uses a static permittivity of 12.3 to 13.3 by axis.", "Only the nearest neighbours are listed, so longer bonds may be left out.", "The remaining notes are on the crystal's structure and ground state.", "The gap in r²SCAN is typically 20 to 30% too narrow, by our tests."], "caution": "Some of these results are doubtful; see the notes after them.", "structure": {"cell": {"a": 3.08, "c": 7.702}, "sites": [["Mg", "2d", "1/3", "2/3", 0.344], ["Cd", "1a", 0, 0, 0], ["O", "1b", 0, 0, 0.5], ["O", "2d", "1/3", "2/3", 0.8055]], "relaxed_in": "r²SCAN", "starting_structure": "a calculated one from the Open Quantum Materials Database"}, "values": {"host_band_gap_eV": 3.65, "stable_charges": [1, 0], "transition_levels": [{"charges": "+1/0", "above_valence_band_eV": 3.62, "below_conduction_band_eV": 0.03, "kind": "shallow donor"}]}, "ground_state": {"method": "r²SCAN", "program": "our DFT code", "energy_above_hull_meV_per_atom": 53, "magnetic_order": "none"}, "notes_on_the_results": {"notes": ["VASP then ran HSE06 on two of the defect's structures and on the perfect cell, with the atoms held. Those are the states that were stable in r²SCAN or might become so, and the hybrid hasn't tested any other charge. The valence-band top is the perfect cell's highest level, moved by r²SCAN's step from its k-point to the true top, and the gap of 3.6 eV is HSE06's by our DFT code.", "As the Fermi level rises through the gap, the defect's charge goes from +1 to 0. (+1/0) is shallow: no deeper state of its electron was found, and a hydrogen-like model with a calculated band mass of 0.33 free-electron masses binds it by roughly 0.026 eV. No negative state was found to be stable in the gap.", "Counting from the valence-band top, the study from r²SCAN's energies, in the same gap, has (+1/0) shallow, about 0.026 eV from the conduction-band bottom by a hydrogen-like model.", "At a charge of +1, it has 6 O at 2.21 Å, where Cd had 6 O at 2.32 Å.", "In HSE06 some of the charge is in a band at a charge of 0, so that state is left out.", "At a charge of −1 the extra electrons spread widely from each of the search's usual starting structures that settled in PBEsol, whose conduction band lies too low. So three distorted starting structures were relaxed again at a k-point where that band lies 0.57 eV higher. The lowest structure that kept those electrons localised was relaxed in r²SCAN at the usual k-point, and kept them there too.", "These further numbers aren't settled. A state at a charge of 0 isn't counted, since some of the charge is in a band. If it is counted, then by HSE06's own states, at +1 and 0, (+1/0) lies 0.35 eV inside the conduction band. The energy of so spread an electron depends on the cell. At its one k-point, the perfect crystal's lowest empty level lies 0.69 eV above the conduction-band bottom, and the electron gains up to 0.17 eV by exchange with itself.", "A shallow level's depth isn't the hybrid's own, since the model takes its mass and permittivity from the study in r²SCAN. HSE06 often makes so wide a gap too narrow, by a few tenths of an eV or, in the widest, by over 2 eV, so levels may lie further from one edge or both than is given, and one just inside the true gap may be missed."], "on_the_method": {"known_error": "Twenty donors' levels were 0.13 eV from measured ones on average, but the eight deeper than 0.1 eV were 0.3 off and the worst 1.2."}}, "run_times": {"this_property": ["Our DFT code, r²SCAN single point (6 atoms, 144 k-points): 4 s on 4 vCPUs (Intel Xeon 6975P-C).", "Our DFT code, HSE06 single point with band energies (6 atoms, 144 k-points, bands at 3 k-points): 22 s on 16 vCPUs (Intel Xeon).", "Our DFT code, r²SCAN single point with band energies (6 atoms, 400 k-points, bands at 4 k-points): 8 s on 4 vCPUs (Intel Xeon).", "Our DFT code, r²SCAN DFPT Γ-point phonons, permittivity and Born charges with their ground state (6 atoms, 243 k-points, further k-points of its own for the field's response): 14 s on 16 vCPUs (AMD EPYC).", "pydefect, finite-size charge corrections, 14 runs: 2 to 3 s each on 4 vCPUs (AMD EPYC), summing to 29 s.", "Its runs, timed or not, include those on the perfect crystal, and the semilocal search for the defect's structures."]}}